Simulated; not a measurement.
{"series": "The cleavage of rock-salt crystals on (1 1 0)", "what_changes": "the crystal", "about": "These values are gathered from the members' own records, and the series may have further members that aren't given here. A pair of members is compared in the methods that have both. The methods disagree on it if two put it in opposite orders, each by more than any stated margin, and it's otherwise too close to tell if one is within that margin. Signs are counted likewise. A percentage is null where the mean size is within the margin. Agreement between methods doesn't show that they're right.", "quantities": [{"quantity": "the lowest relaxed work of separation, in J/m²", "methods_and_checks": [{"for": ["LiF", "NaCl", "MgO", "CaO", "ScN", "SrO", "PbS", "PbSe", "PbTe"], "about": "The work of separation is the energy to part the crystal at a cut, per unit area, and so is the sum of the two new faces' energies. The rigid one moves the two sides apart with no atom relaxed, and the traction is its slope with the opening. r²SCAN relaxed a member in VASP 6.6.1 (a patched build), and any other functional is a single point on its structures, strained to its own lattice but for HSE06 and r²SCAN+rVV10. On the cases calculated so far, the main method missed its check against published measurements, most of them taken from abstracts or at second hand: Griffith's toughness was off by 31% (0.18 MPa√m) at the median of 37 measured planes of brittle crystals, and too low in 25, and the order was right in 92% of the pairs whose measurements differ by over 30%. The plane of lowest toughness was one that is seen to cleave most readily in 36 of 47 crystals."}, {"for": ["TiC", "TiN", "VC", "VN", "ZrC", "ZrN", "NbC", "HfC", "HfN", "TaC"], "about": "The work of separation is the energy to part the crystal at a cut, per unit area, and so is the sum of the two new faces' energies. The rigid one moves the two sides apart with no atom relaxed, and the traction is its slope with the opening. r²SCAN relaxed a member in VASP 6.6.1 (a patched build), and any other functional is a single point on its structures, strained to its own lattice but for HSE06 and r²SCAN+rVV10. The main method missed its check against published measurements, most of them taken from abstracts or at second hand: Griffith's toughness was off by 64% (1.3 MPa√m) at the median of 12 measured planes of metallic crystals, and too low in 9, as plastic flow adds to the real one, and the order was right in 60% of the pairs whose measurements differ by over 30%. The plane of lowest toughness was one that is seen to cleave most readily in 36 of 47 crystals."}], "members": [{"member": "LiF", "r2SCAN": 1.436, "PBEsol": 1.204, "r2SCAN+rVV10": 1.692, "HSE06": 1.129}, {"member": "NaCl", "r2SCAN": 0.65, "PBEsol": 0.554, "r2SCAN+rVV10": 0.818, "HSE06": 0.51}, {"member": "MgO", "r2SCAN": 3.72, "PBEsol": 3.48, "r2SCAN+rVV10": 4.12, "HSE06": 3.43}, {"member": "CaO", "r2SCAN": 2.53, "PBEsol": 2.35, "r2SCAN+rVV10": 2.87, "HSE06": 2.32}, {"member": "ScN", "r2SCAN": 4.22, "PBEsol": 4.18, "r2SCAN+rVV10": 4.74, "HSE06": 4.12}, {"member": "TiC", "r2SCAN": 5.67, "PBEsol": 6.0, "RPBE": 4.7, "r2SCAN+rVV10": 6.31}, {"member": "TiN", "note": "From either of two starts, a single point for PBEsol's value kept under half the moments of the state that it repeats, so it may be another magnetic state's. r²SCAN gave the host's atoms at the faces moments of up to 0.47 μB, though the crystal isn't a magnet. It tends to overstate metals' magnetism.", "r2SCAN": 4.52, "PBEsol": 4.62, "RPBE": 3.36, "r2SCAN+rVV10": 5.2}, {"member": "VC", "note": "From either of two starts, a single point for PBEsol's value kept under half the moments of the state that it repeats, so it may be another magnetic state's. r²SCAN gave the host's atoms at the faces moments of up to 1.04 μB, though the crystal isn't a magnet. It tends to overstate metals' magnetism.", "r2SCAN": 4.47, "PBEsol": 4.99, "RPBE": 3.57, "r2SCAN+rVV10": 5.22}, {"member": "VN", "note": "In r²SCAN this structure is unstable, or nearly so, even with no load: its lowest phonon is 8.68i THz at q = (1, 0, 0), and its stiffness's least eigenvalue 149 GPa. So the values are those of a crystal that may distort only as far as its cell and symmetry allow. The narrow slab's relaxation reaches its held middle, whose bonds changed by up to 2.1% and whose forces reach 0.5 eV/Å. So a thicker slab may give a lower work. The wider slab's relaxation reaches its held middle, whose bonds changed by up to 5.4% and whose forces reach 0.6 eV/Å. So a thicker slab may give a lower work. This crystal is nearly an antiferromagnet in r²SCAN. ", "r2SCAN": 2.97, "PBEsol": 3.16, "RPBE": 1.828, "r2SCAN+rVV10": 3.75}, {"member": "SrO", "r2SCAN": 1.963, "PBEsol": 1.825, "r2SCAN+rVV10": 2.27, "HSE06": 1.78}, {"member": "ZrC", "r2SCAN": 5.17, "PBEsol": 5.47, "RPBE": 4.39, "r2SCAN+rVV10": 5.74}, {"member": "ZrN", "note": "From either of two starts, a single point for PBEsol's value kept under half the moments of the state that it repeats, so it may be another magnetic state's. r²SCAN gave the host's atoms at the faces moments of up to 0.25 μB, though the crystal isn't a magnet. It tends to overstate metals' magnetism.", "r2SCAN": 4.51, "PBEsol": 4.77, "RPBE": 3.63, "r2SCAN+rVV10": 5.11}, {"member": "NbC", "note": "From either of two starts, a single point for PBEsol's value kept under half the moments of the state that it repeats, so it may be another magnetic state's. From either of two starts, a single point for RPBE's value kept under half the moments of the state that it repeats, so it may be another magnetic state's. r²SCAN gave the host's atoms at the faces moments of up to 0.15 μB, though the crystal isn't a magnet. It tends to overstate metals' magnetism. The wider slab's relaxation reaches its held middle, whose bonds changed by up to 0.8% and whose forces reach 0.7 eV/Å. So a thicker slab may give a lower work.", "r2SCAN": 4.69, "PBEsol": 5.16, "RPBE": 3.89, "r2SCAN+rVV10": 5.4}, {"member": "HfC", "r2SCAN": 5.79, "PBEsol": 6.0, "RPBE": 4.87, "r2SCAN+rVV10": 6.43}, {"member": "HfN", "note": "r²SCAN gave the host's atoms at the faces moments of up to 0.52 μB, though the crystal isn't a magnet. It tends to overstate metals' magnetism.", "r2SCAN": 4.63, "PBEsol": 4.92, "RPBE": 3.69, "r2SCAN+rVV10": 5.31}, {"member": "TaC", "note": "From either of two starts, a single point for PBEsol's value kept under half the moments of the state that it repeats, so it may be another magnetic state's. From either of two starts, a single point for RPBE's value kept under half the moments of the state that it repeats, so it may be another magnetic state's. The narrow slab's relaxation reaches its held middle, whose bonds changed by up to 0.6% and whose forces reach 0.5 eV/Å. So a thicker slab may give a lower work. r²SCAN gave the host's atoms at the faces moments of up to 0.19 μB, though the crystal isn't a magnet. It tends to overstate metals' magnetism. The wider slab's relaxation reaches its held middle, whose bonds changed by up to 1.0% and whose forces reach 0.8 eV/Å. So a thicker slab may give a lower work.", "r2SCAN": 5.08, "PBEsol": 5.51, "RPBE": 4.26, "r2SCAN+rVV10": 5.84}, {"member": "PbS", "note": "The narrow slab's relaxation reaches its held middle, whose bonds changed by up to 4.1% and whose forces reach 0.5 eV/Å. So a thicker slab may give a lower work. The wider slab's relaxation reaches its held middle, whose bonds changed by up to 4.6% and whose forces reach 0.3 eV/Å. So a thicker slab may give a lower work.", "r2SCAN": 0.644, "PBEsol": 0.737, "r2SCAN+rVV10": 0.962, "HSE06": 0.494}, {"member": "PbSe", "r2SCAN": 0.645, "PBEsol": 0.729, "r2SCAN+rVV10": 0.948, "HSE06": 0.519}, {"member": "PbTe", "note": "The narrow slab's relaxation reaches its held middle, whose bonds changed by up to 4.8% and whose forces reach 0.2 eV/Å. So a thicker slab may give a lower work.", "r2SCAN": 0.592, "PBEsol": 0.684, "r2SCAN+rVV10": 0.876, "HSE06": 0.499}], "agreement": {"margin": 0.03, "all methods": {"on_each_member's_sign": {"agree": 19, "disagree": 0}, "on_each_pair's_order": {"agree": 159, "disagree": 6, "too_close_to_tell": 6}}, "PBEsol against r2SCAN": {"on_each_member's_sign": {"agree": 19, "disagree": 0}, "on_each_pair's_order": {"agree": 161, "disagree": 5, "too_close_to_tell": 5}, "mean_difference": 0.129, "mean_absolute_difference_as_percent_of_the_mean_size": 6.7, "mean_absolute_difference_in_changes_between_members_as_percent_of_their_mean_size": 13.0}, "r2SCAN+rVV10 against r2SCAN": {"on_each_member's_sign": {"agree": 19, "disagree": 0}, "on_each_pair's_order": {"agree": 163, "disagree": 3, "too_close_to_tell": 5}, "mean_difference": 0.511, "mean_absolute_difference_as_percent_of_the_mean_size": 15.2, "mean_absolute_difference_in_changes_between_members_as_percent_of_their_mean_size": 11.0}, "RPBE against r2SCAN": {"on_each_member's_sign": {"agree": 10, "disagree": 0}, "on_each_pair's_order": {"agree": 43, "disagree": 1, "too_close_to_tell": 1}, "mean_difference": -0.931, "mean_absolute_difference_as_percent_of_the_mean_size": 19.6, "mean_absolute_difference_in_changes_between_members_as_percent_of_their_mean_size": 17.4}, "HSE06 against r2SCAN": {"on_each_member's_sign": {"agree": 9, "disagree": 0}, "on_each_pair's_order": {"agree": 30, "disagree": 0, "too_close_to_tell": 6}, "mean_difference": -0.178, "mean_absolute_difference_as_percent_of_the_mean_size": 9.8, "mean_absolute_difference_in_changes_between_members_as_percent_of_their_mean_size": 5.7}}}, {"quantity": "the rigid work of separation, in J/m²", "methods_and_checks": [{"for": ["LiF", "NaCl", "MgO", "CaO", "ScN", "SrO", "PbS", "PbSe", "PbTe"], "about": "The work of separation is the energy to part the crystal at a cut, per unit area, and so is the sum of the two new faces' energies. The rigid one moves the two sides apart with no atom relaxed, and the traction is its slope with the opening. r²SCAN relaxed a member in VASP 6.6.1 (a patched build), and any other functional is a single point on its structures, strained to its own lattice but for HSE06 and r²SCAN+rVV10. On the cases calculated so far, the main method missed its check against published measurements, most of them taken from abstracts or at second hand: Griffith's toughness was off by 31% (0.18 MPa√m) at the median of 37 measured planes of brittle crystals, and too low in 25, and the order was right in 92% of the pairs whose measurements differ by over 30%. The plane of lowest toughness was one that is seen to cleave most readily in 36 of 47 crystals."}, {"for": ["TiC", "TiN", "VC", "VN", "ZrC", "ZrN", "NbC", "HfC", "HfN", "TaC", "TaN"], "about": "The work of separation is the energy to part the crystal at a cut, per unit area, and so is the sum of the two new faces' energies. The rigid one moves the two sides apart with no atom relaxed, and the traction is its slope with the opening. r²SCAN relaxed a member in VASP 6.6.1 (a patched build), and any other functional is a single point on its structures, strained to its own lattice but for HSE06 and r²SCAN+rVV10. The main method missed its check against published measurements, most of them taken from abstracts or at second hand: Griffith's toughness was off by 64% (1.3 MPa√m) at the median of 12 measured planes of metallic crystals, and too low in 9, as plastic flow adds to the real one, and the order was right in 60% of the pairs whose measurements differ by over 30%. The plane of lowest toughness was one that is seen to cleave most readily in 36 of 47 crystals."}], "members": [{"member": "LiF", "r2SCAN": 2.1, "PBEsol": 1.887, "r2SCAN+rVV10": 2.34}, {"member": "NaCl", "r2SCAN": 0.857, "PBEsol": 0.763, "r2SCAN+rVV10": 1.013}, {"member": "MgO", "r2SCAN": 5.39, "PBEsol": 5.03, "r2SCAN+rVV10": 5.75}, {"member": "CaO", "r2SCAN": 3.75, "PBEsol": 3.55, "r2SCAN+rVV10": 4.07}, {"member": "ScN", "r2SCAN": 6.68, "PBEsol": 6.46, "r2SCAN+rVV10": 7.15}, {"member": "TiC", "r2SCAN": 8.48, "PBEsol": 8.57, "RPBE": 7.32, "r2SCAN+rVV10": 9.07}, {"member": "TiN", "note": "From either of two starts, a single point for PBEsol's value kept under half the moments of the state that it repeats, so it may be another magnetic state's. r²SCAN gave the host's atoms at the faces moments of up to 0.47 μB, though the crystal isn't a magnet. It tends to overstate metals' magnetism.", "r2SCAN": 6.62, "PBEsol": 6.81, "RPBE": 5.52, "r2SCAN+rVV10": 7.25}, {"member": "VC", "note": "From either of two starts, a single point for PBEsol's value kept under half the moments of the state that it repeats, so it may be another magnetic state's. r²SCAN gave the host's atoms at the faces moments of up to 1.04 μB, though the crystal isn't a magnet. It tends to overstate metals' magnetism.", "r2SCAN": 7.46, "PBEsol": 7.96, "RPBE": 6.55, "r2SCAN+rVV10": 8.15}, {"member": "VN", "note": "In r²SCAN this structure is unstable, or nearly so, even with no load: its lowest phonon is 8.68i THz at q = (1, 0, 0), and its stiffness's least eigenvalue 149 GPa. So the values are those of a crystal that may distort only as far as its cell and symmetry allow. The narrow slab's relaxation reaches its held middle, whose bonds changed by up to 2.1% and whose forces reach 0.5 eV/Å. So a thicker slab may give a lower work. The wider slab's relaxation reaches its held middle, whose bonds changed by up to 5.4% and whose forces reach 0.6 eV/Å. So a thicker slab may give a lower work. This crystal is nearly an antiferromagnet in r²SCAN. ", "r2SCAN": 5.81, "PBEsol": 5.84, "RPBE": 4.57, "r2SCAN+rVV10": 6.52}, {"member": "SrO", "r2SCAN": 3.02, "PBEsol": 2.89, "r2SCAN+rVV10": 3.31}, {"member": "ZrC", "r2SCAN": 7.56, "PBEsol": 7.63, "RPBE": 6.62, "r2SCAN+rVV10": 8.08}, {"member": "ZrN", "note": "From either of two starts, a single point for PBEsol's value kept under half the moments of the state that it repeats, so it may be another magnetic state's. r²SCAN gave the host's atoms at the faces moments of up to 0.25 μB, though the crystal isn't a magnet. It tends to overstate metals' magnetism.", "r2SCAN": 6.0, "PBEsol": 6.33, "RPBE": 5.16, "r2SCAN+rVV10": 6.57}, {"member": "NbC", "note": "From either of two starts, a single point for PBEsol's value kept under half the moments of the state that it repeats, so it may be another magnetic state's. From either of two starts, a single point for RPBE's value kept under half the moments of the state that it repeats, so it may be another magnetic state's. r²SCAN gave the host's atoms at the faces moments of up to 0.15 μB, though the crystal isn't a magnet. It tends to overstate metals' magnetism. The wider slab's relaxation reaches its held middle, whose bonds changed by up to 0.8% and whose forces reach 0.7 eV/Å. So a thicker slab may give a lower work.", "r2SCAN": 7.35, "PBEsol": 7.66, "RPBE": 6.44, "r2SCAN+rVV10": 8.0}, {"member": "HfC", "r2SCAN": 8.42, "PBEsol": 8.36, "RPBE": 7.29, "r2SCAN+rVV10": 8.99}, {"member": "HfN", "note": "r²SCAN gave the host's atoms at the faces moments of up to 0.52 μB, though the crystal isn't a magnet. It tends to overstate metals' magnetism.", "r2SCAN": 6.0, "PBEsol": 6.34, "RPBE": 5.06, "r2SCAN+rVV10": 6.64}, {"member": "TaC", "note": "From either of two starts, a single point for PBEsol's value kept under half the moments of the state that it repeats, so it may be another magnetic state's. From either of two starts, a single point for RPBE's value kept under half the moments of the state that it repeats, so it may be another magnetic state's. The narrow slab's relaxation reaches its held middle, whose bonds changed by up to 0.6% and whose forces reach 0.5 eV/Å. So a thicker slab may give a lower work. r²SCAN gave the host's atoms at the faces moments of up to 0.19 μB, though the crystal isn't a magnet. It tends to overstate metals' magnetism. The wider slab's relaxation reaches its held middle, whose bonds changed by up to 1.0% and whose forces reach 0.8 eV/Å. So a thicker slab may give a lower work.", "r2SCAN": 7.85, "PBEsol": 8.12, "RPBE": 6.88, "r2SCAN+rVV10": 8.54}, {"member": "TaN", "note": "From either of two starts, a single point for PBEsol's value kept under half the moments of the state that it repeats, so it may be another magnetic state's. In r²SCAN this structure is unstable, or nearly so, even with no load: its lowest phonon is 9.84i THz at q = (1, 0, 0), and its stiffness's least eigenvalue 45 GPa. So the values are those of a crystal that may distort only as far as its cell and symmetry allow. The narrow slab's relaxation reaches its held middle, whose bonds changed by up to 2.1% and whose forces reach 0.8 eV/Å. So a thicker slab may give a lower work. r²SCAN gave the host's atoms at the faces moments of up to 0.39 μB, though the crystal isn't a magnet. It tends to overstate metals' magnetism. Even in the plane's own cell, the clean faces are a reconstruction that the search found, and which may need heat to form. Relaxed as they were cut, their work without spin is 1.42 J/m², or 64%, higher. The wider slab's relaxation reaches its held middle, whose bonds changed by up to 2.1% and whose forces reach 1.1 eV/Å. So a thicker slab may give a lower work. Atoms over 2 Å below the wider slab's faces moved by up to 2.1 Å, which in a metastable crystal may begin another phase. Part of the gain would then be the crystal's, and grow with the slab's thickness. ", "r2SCAN": 4.92, "PBEsol": 5.41, "RPBE": 4.09, "r2SCAN+rVV10": 5.66}, {"member": "PbS", "note": "The narrow slab's relaxation reaches its held middle, whose bonds changed by up to 4.1% and whose forces reach 0.5 eV/Å. So a thicker slab may give a lower work. The wider slab's relaxation reaches its held middle, whose bonds changed by up to 4.6% and whose forces reach 0.3 eV/Å. So a thicker slab may give a lower work.", "r2SCAN": 1.263, "PBEsol": 1.264, "r2SCAN+rVV10": 1.554}, {"member": "PbSe", "r2SCAN": 1.131, "PBEsol": 1.143, "r2SCAN+rVV10": 1.406}, {"member": "PbTe", "note": "The narrow slab's relaxation reaches its held middle, whose bonds changed by up to 4.8% and whose forces reach 0.2 eV/Å. So a thicker slab may give a lower work.", "r2SCAN": 0.951, "PBEsol": 0.984, "r2SCAN+rVV10": 1.209}], "agreement": {"margin": 0.03, "all methods": {"on_each_member's_sign": {"agree": 20, "disagree": 0}, "on_each_pair's_order": {"agree": 184, "disagree": 4, "too_close_to_tell": 2}}, "PBEsol against r2SCAN": {"on_each_member's_sign": {"agree": 20, "disagree": 0}, "on_each_pair's_order": {"agree": 185, "disagree": 3, "too_close_to_tell": 2}, "mean_difference": 0.0695, "mean_absolute_difference_as_percent_of_the_mean_size": 3.9, "mean_absolute_difference_in_changes_between_members_as_percent_of_their_mean_size": 9.3}, "r2SCAN+rVV10 against r2SCAN": {"on_each_member's_sign": {"agree": 20, "disagree": 0}, "on_each_pair's_order": {"agree": 187, "disagree": 2, "too_close_to_tell": 1}, "mean_difference": 0.483, "mean_absolute_difference_as_percent_of_the_mean_size": 9.5, "mean_absolute_difference_in_changes_between_members_as_percent_of_their_mean_size": 7.2}, "RPBE against r2SCAN": {"on_each_member's_sign": {"agree": 11, "disagree": 0}, "on_each_pair's_order": {"agree": 53, "disagree": 0, "too_close_to_tell": 2}, "mean_difference": -0.997, "mean_absolute_difference_as_percent_of_the_mean_size": 14.3, "mean_absolute_difference_in_changes_between_members_as_percent_of_their_mean_size": 11.7}}}, {"quantity": "the peak of the rigid traction, in GPa", "methods_and_checks": [{"for": ["LiF", "NaCl", "MgO", "CaO", "ScN", "SrO", "PbS", "PbSe", "PbTe"], "about": "The work of separation is the energy to part the crystal at a cut, per unit area, and so is the sum of the two new faces' energies. The rigid one moves the two sides apart with no atom relaxed, and the traction is its slope with the opening. r²SCAN relaxed a member in VASP 6.6.1 (a patched build), and any other functional is a single point on its structures, strained to its own lattice but for HSE06 and r²SCAN+rVV10. On the cases calculated so far, the main method missed its check against published measurements, most of them taken from abstracts or at second hand: Griffith's toughness was off by 31% (0.18 MPa√m) at the median of 37 measured planes of brittle crystals, and too low in 25, and the order was right in 92% of the pairs whose measurements differ by over 30%. The plane of lowest toughness was one that is seen to cleave most readily in 36 of 47 crystals."}, {"for": ["TiC", "TiN", "VC", "VN", "ZrC", "ZrN", "NbC", "HfC", "HfN", "TaC", "TaN"], "about": "The work of separation is the energy to part the crystal at a cut, per unit area, and so is the sum of the two new faces' energies. The rigid one moves the two sides apart with no atom relaxed, and the traction is its slope with the opening. r²SCAN relaxed a member in VASP 6.6.1 (a patched build), and any other functional is a single point on its structures, strained to its own lattice but for HSE06 and r²SCAN+rVV10. The main method missed its check against published measurements, most of them taken from abstracts or at second hand: Griffith's toughness was off by 64% (1.3 MPa√m) at the median of 12 measured planes of metallic crystals, and too low in 9, as plastic flow adds to the real one, and the order was right in 60% of the pairs whose measurements differ by over 30%. The plane of lowest toughness was one that is seen to cleave most readily in 36 of 47 crystals."}], "members": [{"member": "LiF", "r2SCAN": 15.3, "PBEsol": 13.8, "r2SCAN+rVV10": 16.3}, {"member": "NaCl", "r2SCAN": 4.83, "PBEsol": 4.34, "r2SCAN+rVV10": 5.38}, {"member": "MgO", "r2SCAN": 36.3, "PBEsol": 33.8, "r2SCAN+rVV10": 37.3}, {"member": "CaO", "r2SCAN": 22.3, "PBEsol": 21.5, "r2SCAN+rVV10": 23.3}, {"member": "ScN", "r2SCAN": 42.0, "PBEsol": 41.3, "r2SCAN+rVV10": 43.4}, {"member": "TiC", "r2SCAN": 54.2, "PBEsol": 55.2, "RPBE": 48.1, "r2SCAN+rVV10": 55.7}, {"member": "TiN", "note": "From either of two starts, a single point for PBEsol's value kept under half the moments of the state that it repeats, so it may be another magnetic state's. r²SCAN gave the host's atoms at the faces moments of up to 0.47 μB, though the crystal isn't a magnet. It tends to overstate metals' magnetism.", "r2SCAN": 47.1, "PBEsol": 48.2, "RPBE": 40.3, "r2SCAN+rVV10": 48.9}, {"member": "VC", "note": "From either of two starts, a single point for PBEsol's value kept under half the moments of the state that it repeats, so it may be another magnetic state's. r²SCAN gave the host's atoms at the faces moments of up to 1.04 μB, though the crystal isn't a magnet. It tends to overstate metals' magnetism.", "r2SCAN": 53.3, "PBEsol": 55.7, "RPBE": 47.7, "r2SCAN+rVV10": 55.1}, {"member": "VN", "note": "In r²SCAN this structure is unstable, or nearly so, even with no load: its lowest phonon is 8.68i THz at q = (1, 0, 0), and its stiffness's least eigenvalue 149 GPa. So the values are those of a crystal that may distort only as far as its cell and symmetry allow. The narrow slab's relaxation reaches its held middle, whose bonds changed by up to 2.1% and whose forces reach 0.5 eV/Å. So a thicker slab may give a lower work. The wider slab's relaxation reaches its held middle, whose bonds changed by up to 5.4% and whose forces reach 0.6 eV/Å. So a thicker slab may give a lower work. This crystal is nearly an antiferromagnet in r²SCAN. ", "r2SCAN": 41.9, "PBEsol": 42.5, "RPBE": 34.9, "r2SCAN+rVV10": 43.9}, {"member": "SrO", "r2SCAN": 16.8, "PBEsol": 16.4, "r2SCAN+rVV10": 17.7}, {"member": "ZrC", "r2SCAN": 45.3, "PBEsol": 46.2, "RPBE": 40.7, "r2SCAN+rVV10": 46.5}, {"member": "ZrN", "note": "From either of two starts, a single point for PBEsol's value kept under half the moments of the state that it repeats, so it may be another magnetic state's. r²SCAN gave the host's atoms at the faces moments of up to 0.25 μB, though the crystal isn't a magnet. It tends to overstate metals' magnetism.", "r2SCAN": 40.6, "PBEsol": 42.0, "RPBE": 35.4, "r2SCAN+rVV10": 42.1}, {"member": "NbC", "note": "From either of two starts, a single point for PBEsol's value kept under half the moments of the state that it repeats, so it may be another magnetic state's. From either of two starts, a single point for RPBE's value kept under half the moments of the state that it repeats, so it may be another magnetic state's. r²SCAN gave the host's atoms at the faces moments of up to 0.15 μB, though the crystal isn't a magnet. It tends to overstate metals' magnetism. The wider slab's relaxation reaches its held middle, whose bonds changed by up to 0.8% and whose forces reach 0.7 eV/Å. So a thicker slab may give a lower work.", "r2SCAN": 48.3, "PBEsol": 50.6, "RPBE": 43.9, "r2SCAN+rVV10": 49.9}, {"member": "HfC", "r2SCAN": 50.6, "PBEsol": 50.7, "RPBE": 44.8, "r2SCAN+rVV10": 52.0}, {"member": "HfN", "note": "r²SCAN gave the host's atoms at the faces moments of up to 0.52 μB, though the crystal isn't a magnet. It tends to overstate metals' magnetism.", "r2SCAN": 43.9, "PBEsol": 44.7, "RPBE": 37.5, "r2SCAN+rVV10": 45.7}, {"member": "TaC", "note": "From either of two starts, a single point for PBEsol's value kept under half the moments of the state that it repeats, so it may be another magnetic state's. From either of two starts, a single point for RPBE's value kept under half the moments of the state that it repeats, so it may be another magnetic state's. The narrow slab's relaxation reaches its held middle, whose bonds changed by up to 0.6% and whose forces reach 0.5 eV/Å. So a thicker slab may give a lower work. r²SCAN gave the host's atoms at the faces moments of up to 0.19 μB, though the crystal isn't a magnet. It tends to overstate metals' magnetism. The wider slab's relaxation reaches its held middle, whose bonds changed by up to 1.0% and whose forces reach 0.8 eV/Å. So a thicker slab may give a lower work.", "r2SCAN": 53.4, "PBEsol": 55.1, "RPBE": 48.3, "r2SCAN+rVV10": 55.2}, {"member": "TaN", "note": "From either of two starts, a single point for PBEsol's value kept under half the moments of the state that it repeats, so it may be another magnetic state's. In r²SCAN this structure is unstable, or nearly so, even with no load: its lowest phonon is 9.84i THz at q = (1, 0, 0), and its stiffness's least eigenvalue 45 GPa. So the values are those of a crystal that may distort only as far as its cell and symmetry allow. The narrow slab's relaxation reaches its held middle, whose bonds changed by up to 2.1% and whose forces reach 0.8 eV/Å. So a thicker slab may give a lower work. r²SCAN gave the host's atoms at the faces moments of up to 0.39 μB, though the crystal isn't a magnet. It tends to overstate metals' magnetism. Even in the plane's own cell, the clean faces are a reconstruction that the search found, and which may need heat to form. Relaxed as they were cut, their work without spin is 1.42 J/m², or 64%, higher. The wider slab's relaxation reaches its held middle, whose bonds changed by up to 2.1% and whose forces reach 1.1 eV/Å. So a thicker slab may give a lower work. Atoms over 2 Å below the wider slab's faces moved by up to 2.1 Å, which in a metastable crystal may begin another phase. Part of the gain would then be the crystal's, and grow with the slab's thickness. ", "r2SCAN": 38.2, "PBEsol": 40.5, "RPBE": 33.1, "r2SCAN+rVV10": 40.3}, {"member": "PbS", "note": "The narrow slab's relaxation reaches its held middle, whose bonds changed by up to 4.1% and whose forces reach 0.5 eV/Å. So a thicker slab may give a lower work. The wider slab's relaxation reaches its held middle, whose bonds changed by up to 4.6% and whose forces reach 0.3 eV/Å. So a thicker slab may give a lower work.", "r2SCAN": 7.48, "PBEsol": 7.99, "r2SCAN+rVV10": 8.34}, {"member": "PbSe", "r2SCAN": 6.67, "PBEsol": 7.23, "r2SCAN+rVV10": 7.46}, {"member": "PbTe", "note": "The narrow slab's relaxation reaches its held middle, whose bonds changed by up to 4.8% and whose forces reach 0.2 eV/Å. So a thicker slab may give a lower work.", "r2SCAN": 5.49, "PBEsol": 6.1, "r2SCAN+rVV10": 6.21}], "agreement": {"margin": 0.3, "all methods": {"on_each_member's_sign": {"agree": 20, "disagree": 0}, "on_each_pair's_order": {"agree": 182, "disagree": 5, "too_close_to_tell": 3}}, "PBEsol against r2SCAN": {"on_each_member's_sign": {"agree": 20, "disagree": 0}, "on_each_pair's_order": {"agree": 184, "disagree": 2, "too_close_to_tell": 4}, "mean_difference": 0.495, "mean_absolute_difference_as_percent_of_the_mean_size": 3.4, "mean_absolute_difference_in_changes_between_members_as_percent_of_their_mean_size": 7.2}, "r2SCAN+rVV10 against r2SCAN": {"on_each_member's_sign": {"agree": 20, "disagree": 0}, "on_each_pair's_order": {"agree": 188, "disagree": 0, "too_close_to_tell": 2}, "mean_difference": 1.34, "mean_absolute_difference_as_percent_of_the_mean_size": 4.0, "mean_absolute_difference_in_changes_between_members_as_percent_of_their_mean_size": 2.7}, "RPBE against r2SCAN": {"on_each_member's_sign": {"agree": 11, "disagree": 0}, "on_each_pair's_order": {"agree": 51, "disagree": 2, "too_close_to_tell": 2}, "mean_difference": -5.65, "mean_absolute_difference_as_percent_of_the_mean_size": 12.0, "mean_absolute_difference_in_changes_between_members_as_percent_of_their_mean_size": 15.6}}}, {"quantity": "Griffith's toughness at its least, in MPa√m", "methods_and_checks": [{"for": ["LiF", "NaCl", "MgO", "CaO", "ScN", "SrO", "PbS", "PbSe", "PbTe"], "about": "The work of separation is the energy to part the crystal at a cut, per unit area, and so is the sum of the two new faces' energies. The rigid one moves the two sides apart with no atom relaxed, and the traction is its slope with the opening. r²SCAN relaxed a member in VASP 6.6.1 (a patched build), and any other functional is a single point on its structures, strained to its own lattice but for HSE06 and r²SCAN+rVV10. On the cases calculated so far, the main method missed its check against published measurements, most of them taken from abstracts or at second hand: Griffith's toughness was off by 31% (0.18 MPa√m) at the median of 37 measured planes of brittle crystals, and too low in 25, and the order was right in 92% of the pairs whose measurements differ by over 30%. The plane of lowest toughness was one that is seen to cleave most readily in 36 of 47 crystals."}, {"for": ["TiC", "TiN", "VC", "VN", "ZrC", "ZrN", "NbC", "HfC", "HfN", "TaC"], "about": "The work of separation is the energy to part the crystal at a cut, per unit area, and so is the sum of the two new faces' energies. The rigid one moves the two sides apart with no atom relaxed, and the traction is its slope with the opening. r²SCAN relaxed a member in VASP 6.6.1 (a patched build), and any other functional is a single point on its structures, strained to its own lattice but for HSE06 and r²SCAN+rVV10. The main method missed its check against published measurements, most of them taken from abstracts or at second hand: Griffith's toughness was off by 64% (1.3 MPa√m) at the median of 12 measured planes of metallic crystals, and too low in 9, as plastic flow adds to the real one, and the order was right in 60% of the pairs whose measurements differ by over 30%. The plane of lowest toughness was one that is seen to cleave most readily in 36 of 47 crystals."}], "members": [{"member": "LiF", "r2SCAN": 0.456}, {"member": "NaCl", "r2SCAN": 0.169}, {"member": "MgO", "r2SCAN": 1.1}, {"member": "CaO", "r2SCAN": 0.72}, {"member": "ScN", "r2SCAN": 1.31}, {"member": "TiC", "r2SCAN": 1.65}, {"member": "TiN", "note": "From either of two starts, a single point for PBEsol's value kept under half the moments of the state that it repeats, so it may be another magnetic state's. r²SCAN gave the host's atoms at the faces moments of up to 0.47 μB, though the crystal isn't a magnet. It tends to overstate metals' magnetism.", "r2SCAN": 1.52}, {"member": "VC", "note": "From either of two starts, a single point for PBEsol's value kept under half the moments of the state that it repeats, so it may be another magnetic state's. r²SCAN gave the host's atoms at the faces moments of up to 1.04 μB, though the crystal isn't a magnet. It tends to overstate metals' magnetism.", "r2SCAN": 1.58}, {"member": "VN", "note": "In r²SCAN this structure is unstable, or nearly so, even with no load: its lowest phonon is 8.68i THz at q = (1, 0, 0), and its stiffness's least eigenvalue 149 GPa. So the values are those of a crystal that may distort only as far as its cell and symmetry allow. The narrow slab's relaxation reaches its held middle, whose bonds changed by up to 2.1% and whose forces reach 0.5 eV/Å. So a thicker slab may give a lower work. The wider slab's relaxation reaches its held middle, whose bonds changed by up to 5.4% and whose forces reach 0.6 eV/Å. So a thicker slab may give a lower work. This crystal is nearly an antiferromagnet in r²SCAN. ", "r2SCAN": 1.18}, {"member": "SrO", "r2SCAN": 0.55}, {"member": "ZrC", "r2SCAN": 1.48}, {"member": "ZrN", "note": "From either of two starts, a single point for PBEsol's value kept under half the moments of the state that it repeats, so it may be another magnetic state's. r²SCAN gave the host's atoms at the faces moments of up to 0.25 μB, though the crystal isn't a magnet. It tends to overstate metals' magnetism.", "r2SCAN": 1.33}, {"member": "NbC", "note": "From either of two starts, a single point for PBEsol's value kept under half the moments of the state that it repeats, so it may be another magnetic state's. From either of two starts, a single point for RPBE's value kept under half the moments of the state that it repeats, so it may be another magnetic state's. r²SCAN gave the host's atoms at the faces moments of up to 0.15 μB, though the crystal isn't a magnet. It tends to overstate metals' magnetism. The wider slab's relaxation reaches its held middle, whose bonds changed by up to 0.8% and whose forces reach 0.7 eV/Å. So a thicker slab may give a lower work.", "r2SCAN": 1.57}, {"member": "HfC", "r2SCAN": 1.67}, {"member": "HfN", "note": "r²SCAN gave the host's atoms at the faces moments of up to 0.52 μB, though the crystal isn't a magnet. It tends to overstate metals' magnetism.", "r2SCAN": 1.42}, {"member": "TaC", "note": "From either of two starts, a single point for PBEsol's value kept under half the moments of the state that it repeats, so it may be another magnetic state's. From either of two starts, a single point for RPBE's value kept under half the moments of the state that it repeats, so it may be another magnetic state's. The narrow slab's relaxation reaches its held middle, whose bonds changed by up to 0.6% and whose forces reach 0.5 eV/Å. So a thicker slab may give a lower work. r²SCAN gave the host's atoms at the faces moments of up to 0.19 μB, though the crystal isn't a magnet. It tends to overstate metals' magnetism. The wider slab's relaxation reaches its held middle, whose bonds changed by up to 1.0% and whose forces reach 0.8 eV/Å. So a thicker slab may give a lower work.", "r2SCAN": 1.71}, {"member": "PbS", "note": "The narrow slab's relaxation reaches its held middle, whose bonds changed by up to 4.1% and whose forces reach 0.5 eV/Å. So a thicker slab may give a lower work. The wider slab's relaxation reaches its held middle, whose bonds changed by up to 4.6% and whose forces reach 0.3 eV/Å. So a thicker slab may give a lower work.", "r2SCAN": 0.224}, {"member": "PbSe", "r2SCAN": 0.213}, {"member": "PbTe", "note": "The narrow slab's relaxation reaches its held middle, whose bonds changed by up to 4.8% and whose forces reach 0.2 eV/Å. So a thicker slab may give a lower work.", "r2SCAN": 0.188}]}]}